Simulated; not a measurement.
{"material": "amorphous MgO on Ge", "family": "amorphous oxides melted in DFT on cubic channels", "design": {"channel": "Ge", "host": "Mg", "guest": null, "share": 0.5, "nitrogen": 0}, "what": "one periodic stack of amorphous MgO and Ge(001), with two interfaces", "formula": "Mg80Ge88O96", "method": "A stack is periodic, with two abrupt interfaces on Ge(001), and has no native oxide, interlayer, hydrogen or fixed charge. The insulator has just enough extra anions to take the electrons of the faces' cut bonds. The insulator was first melted and quenched between the faces by the learned potential PET-MAD. It was melted again by Langevin dynamics in r²SCAN (420 eV, Γ point, steps of 3 fs, every mass set to 25 u), for 3.6 ps at 4500 K, and cooled over 8.1 ps. The channel was held as the potential had left it, and its outer three planes were freed below 1100 K. Then r²SCAN relaxed it for up to about eight steps at one k-point, with the channel's inner planes held, and lined up the two sides by the potentials at their atoms. The insulator's edges are medians over 6 cells of the glass alone, which PET-MAD quenched and r²SCAN relaxed. They are from PBE0 with 1/ε∞ of exact exchange, in one snapshot of PET-MAD's zero-point and 300 K vibrations. The channel's edges are HSE06's at r²SCAN's lattice, with the valence edge raised as spin–orbit coupling raises r²SCAN's. The code is our DFT code, but for the channel's lattice and spin–orbit shift and the glass's ε∞, which are VASP's.", "check_against_measurements": {"summary": "This method failed its check, on eight pairs whose measured values were already known, all by internal photoemission in one group. The insulator's conduction edge over the channel's valence edge was 0.46 eV off about its mean miss (root mean square), where 0.35 was asked. The same stacks gave about 0.6 without the DFT melt, and one value for every pair would give 0.22. The edge lay 0.4 eV too low on silicon, on average, with ZrO₂'s 0.9 eV too low, and 0.4 eV too high on Ge and GaAs. Barriers for holes weren't scored. The channel's gap, which the barrier for electrons subtracts, is unchecked, as are the density, the permittivity and the bonds.", "properties": {}}, "caveats": ["The channel's faces keep much of the shape that the potential gave them. In trials, about three quarters of silicon's bonds to the insulator outlasted the DFT melt, and a third of Ge's and GaAs's. A silica-rich glass may melt only in part, as half or more of a silica layer's bonds outlasted it too.", "A stack has a gap if r²SCAN gives it over 0.3 eV at its one k-point. The others are averaged in, and the mean is unsound if they are the majority.", "By our own rule, a cell is partly crystallised if its cations' strongest Bragg peak is over half a perfect crystal's. Glassy ones have 0.15 to 0.4 of it, and some lie between.", "The hybrid's gaps of these glasses can miss those of real films by about 2 eV either way. Silica's is 9.9 eV against a measured 8.9 (Afanas'ev and Stesmans, 2000)."], "this_stack": {"electron_barrier_ev": 0.929, "hole_barrier_ev": 4.114, "r2scan_gap_at_one_k_point_ev": 0.769}, "mean_of_all_stacks": {"electron_barrier_ev": 1.591, "hole_barrier_ev": 3.452, "percent_with_a_gap": 75.0}, "partly_crystallised": false, "strongest_bragg_peak_of_the_cations": 0.234, "mean_atom_of_the_channel_faces": {"bonds_to_insulator_anions": 2.125, "bonds_to_insulator_cations": 0.312, "bonds_along_the_face": 0.0, "share_with_under_four_bonds": 0.0}, "largest_force_left_ev_angstrom": 0.168, "without_the_dft_melt": {"electron_barrier_ev": 1.98, "hole_barrier_ev": 3.063}, "share_of_face_bonds_that_outlasted_the_dft_melt": 0.21, "share_of_insulator_bonds_that_outlasted_it": 0.08, "oxygen_oxygen_bonds": 0, "structure_from_learned_potential": {"lattice_angstrom": [[11.361, 0.0, 0.0], [0.0, 11.361, 0.0], [0.0, 0.0, 32.646]], "sites_fractional": [["Ge", 0.0407, 0.0133, 0.4315], ["Ge", 0.2431, 0.2352, 0.431], ["Ge", 0.0195, 0.5145, 0.4433], ["Ge", 0.2545, 0.7291, 0.4297], ["Ge", 0.5114, 0.0231, 0.4414], ["Ge", 0.7759, 0.2846, 0.4462], ["Ge", 0.5314, 0.5216, 0.4363], ["Ge", 0.7205, 0.7499, 0.4372], ["Ge", 0.123, 0.3802, 0.3939], ["Ge", 0.3772, 0.1168, 0.3909], ["Ge", 0.1397, 0.8715, 0.388], ["Ge", 0.3879, 0.6148, 0.389], ["Ge", 0.6436, 0.3804, 0.3941], ["Ge", 0.8739, 0.1286, 0.3992], ["Ge", 0.6207, 0.8888, 0.3927], ["Ge", 0.8754, 0.6295, 0.3989], ["Ge", 0.9975, 0.2508, 0.3512], ["Ge", 0.2551, 0.0012, 0.3457], ["Ge", 0.9978, 0.7494, 0.3503], ["Ge", 0.2502, 0.4972, 0.3484], ["Ge", 0.5046, 0.2533, 0.3511], ["Ge", 0.7539, 0.0059, 0.3506], ["Ge", 0.5039, 0.755, 0.3485], ["Ge", 0.759, 0.5063, 0.3494], ["Ge", 0.125, 0.125, 0.3045], ["Ge", 0.375, 0.375, 0.3045], ["Ge", 0.125, 0.625, 0.3045], ["Ge", 0.375, 0.875, 0.3045], ["Ge", 0.625, 0.125, 0.3045], ["Ge", 0.875, 0.375, 0.3045], ["Ge", 0.625, 0.625, 0.3045], ["Ge", 0.875, 0.875, 0.3045], ["Ge", 0.0, 0.0, 0.261], ["Ge", 0.25, 0.25, 0.261], ["Ge", 0.0, 0.5, 0.261], ["Ge", 0.25, 0.75, 0.261], ["Ge", 0.5, 0.0, 0.261], ["Ge", 0.75, 0.25, 0.261], ["Ge", 0.5, 0.5, 0.261], ["Ge", 0.75, 0.75, 0.261], ["Ge", 0.125, 0.375, 0.2175], ["Ge", 0.375, 0.125, 0.2175], ["Ge", 0.125, 0.875, 0.2175], ["Ge", 0.375, 0.625, 0.2175], ["Ge", 0.625, 0.375, 0.2175], ["Ge", 0.875, 0.125, 0.2175], ["Ge", 0.625, 0.875, 0.2175], ["Ge", 0.875, 0.625, 0.2175], ["Ge", 0.0, 0.25, 0.174], ["Ge", 0.25, 0.0, 0.174], ["Ge", 0.0, 0.75, 0.174], ["Ge", 0.25, 0.5, 0.174], ["Ge", 0.5, 0.25, 0.174], ["Ge", 0.75, 0.0, 0.174], ["Ge", 0.5, 0.75, 0.174], ["Ge", 0.75, 0.5, 0.174], ["Ge", 0.125, 0.125, 0.1305], ["Ge", 0.375, 0.375, 0.1305], ["Ge", 0.125, 0.625, 0.1305], ["Ge", 0.375, 0.875, 0.1305], ["Ge", 0.625, 0.125, 0.1305], ["Ge", 0.875, 0.375, 0.1305], ["Ge", 0.625, 0.625, 0.1305], ["Ge", 0.875, 0.875, 0.1305], ["Ge", 0.001, 0.0014, 0.0837], ["Ge", 0.2496, 0.2504, 0.0862], ["Ge", 0.9974, 0.5061, 0.0896], ["Ge", 0.2487, 0.7543, 0.0834], ["Ge", 0.4946, 0.0068, 0.0886], ["Ge", 0.748, 0.2528, 0.0877], ["Ge", 0.4955, 0.5062, 0.0854], ["Ge", 0.7502, 0.7517, 0.0871], ["Ge", 0.1254, 0.3896, 0.0475], ["Ge", 0.3879, 0.1392, 0.0429], ["Ge", 0.1317, 0.8871, 0.0365], ["Ge", 0.3799, 0.6339, 0.0377], ["Ge", 0.6251, 0.3814, 0.0455], ["Ge", 0.8744, 0.1353, 0.0428], ["Ge", 0.6261, 0.8854, 0.0478], ["Ge", 0.8833, 0.6337, 0.0451], ["Ge", 0.9853, 0.2868, 0.0044], ["Ge", 0.2854, 0.0019, 0.9951], ["Ge", 0.0159, 0.7373, 0.9969], ["Ge", 0.2291, 0.5205, 0.9984], ["Ge", 0.5284, 0.2523, 0.9944], ["Ge", 0.7255, 0.0264, 0.0035], ["Ge", 0.4965, 0.7906, 0.9991], ["Ge", 0.7706, 0.4943, 0.0058], ["O", 0.5286, 0.6979, 0.5438], ["Mg", 0.5936, 0.6175, 0.9232], ["Mg", 0.451, 0.6917, 0.8479], ["Mg", 0.1725, 0.1664, 0.7387], ["O", 0.0764, 0.9092, 0.6055], ["O", 0.9284, 0.7744, 0.7405], ["O", 0.869, 0.8178, 0.5533], ["Mg", 0.2775, 0.4898, 0.6027], ["O", 0.9942, 0.973, 0.6847], ["O", 0.3114, 0.0488, 0.8479], ["Mg", 0.495, 0.5967, 0.7067], ["Mg", 0.3768, 0.3692, 0.7539], ["O", 0.452, 0.9733, 0.7655], ["Mg", 0.8457, 0.5467, 0.6018], ["O", 0.6858, 0.1851, 0.5868], ["O", 0.8742, 0.3455, 0.5654], ["O", 0.6151, 0.4598, 0.8905], ["O", 0.4253, 0.6355, 0.9047], ["Mg", 0.1454, 0.0365, 0.814], ["O", 0.4713, 0.9566, 0.4893], ["Mg", 0.3933, 0.0071, 0.6398], ["Mg", 0.3075, 0.7189, 0.6672], ["Mg", 0.0629, 0.6869, 0.7236], ["O", 0.1779, 0.9891, 0.7527], ["O", 0.4768, 0.9358, 0.5913], ["O", 0.7415, 0.6822, 0.6174], ["Mg", 0.4733, 0.5284, 0.5361], ["O", 0.6073, 0.1593, 0.7344], ["Mg", 0.7549, 0.467, 0.69], ["O", 0.1233, 0.7307, 0.5353], ["Mg", 0.1047, 0.485, 0.7665], ["O", 0.7174, 0.2898, 0.4978], ["Mg", 0.722, 0.432, 0.5347], ["Mg", 0.7199, 0.8578, 0.9222], ["O", 0.5117, 0.1382, 0.6444], ["Mg", 0.1246, 0.701, 0.9178], ["Mg", 0.402, 0.81, 0.9149], ["Mg", 0.7048, 0.558, 0.8485], ["Mg", 0.2939, 0.6326, 0.7753], ["Mg", 0.5267, 0.2719, 0.5907], ["O", 0.8096, 0.1709, 0.6697], ["Mg", 0.8152, 0.9841, 0.6829], ["Mg", 0.6237, 0.3139, 0.7617], ["O", 0.5952, 0.1056, 0.9868], ["Mg", 0.6794, 0.1526, 0.9296], ["Mg", 0.8355, 0.0017, 0.8027], ["Mg", 0.4033, 0.9186, 0.822], ["O", 0.5882, 0.6662, 0.4545], ["O", 0.0606, 0.5192, 0.7102], ["Mg", 0.9719, 0.8832, 0.8654], ["O", 0.8222, 0.24, 0.9055], ["Mg", 0.1624, 0.058, 0.594], ["O", 0.8858, 0.4408, 0.6493], ["O", 0.6898, 0.389, 0.8139], ["O", 0.3271, 0.7603, 0.8139], ["O", 0.3301, 0.2849, 0.4712], ["Mg", 0.1349, 0.9018, 0.6637], ["O", 0.5757, 0.7775, 0.9523], ["Mg", 0.9767, 0.3313, 0.9143], ["Mg", 0.8746, 0.7926, 0.6122], ["Mg", 0.4323, 0.1779, 0.8489], ["O", 0.1271, 0.4242, 0.6277], ["Mg", 0.1974, 0.5972, 0.5087], ["O", 0.1295, 0.7271, 0.6704], ["O", 0.413, 0.2677, 0.9584], ["O", 0.906, 0.3706, 0.4593], ["O", 0.2537, 0.4407, 0.9537], ["Mg", 0.7594, 0.7705, 0.7432], ["O", 0.7189, 0.7047, 0.8868], ["O", 0.8035, 0.9384, 0.8719], ["O", 0.6356, 0.3076, 0.9561], ["Mg", 0.4023, 0.0393, 0.541], ["Mg", 0.9747, 0.3736, 0.5151], ["Mg", 0.634, 0.0312, 0.609], ["Mg", 0.8575, 0.2068, 0.7279], ["O", 0.8783, 0.3904, 0.9823], ["O", 0.4637, 0.2678, 0.7965], ["O", 0.7491, 0.8164, 0.4844], ["O", 0.5215, 0.4543, 0.741], ["Mg", 0.176, 0.7239, 0.8407], ["Mg", 0.8769, 0.9171, 0.5064], ["Mg", 0.5086, 0.2692, 0.4901], ["O", 0.6513, 0.3735, 0.6541], ["O", 0.262, 0.116, 0.6349], ["Mg", 0.0599, 0.5767, 0.6496], ["O", 0.7643, 0.0004, 0.9517], ["O", 0.5825, 0.1939, 0.8791], ["O", 0.2912, 0.6726, 0.6079], ["O", 0.8925, 0.4822, 0.8947], ["Mg", 0.2843, 0.3132, 0.5282], ["Mg", 0.3544, 0.2429, 0.6579], ["O", 0.3581, 0.6886, 0.7246], ["O", 0.9088, 0.0742, 0.5308], ["O", 0.3019, 0.4868, 0.5411], ["O", 0.5846, 0.1523, 0.454], ["Mg", 0.1805, 0.8709, 0.5097], ["Mg", 0.7287, 0.2552, 0.8508], ["O", 0.1789, 0.5823, 0.8768], ["Mg", 0.8742, 0.6488, 0.9072], ["Mg", 0.5116, 0.3295, 0.9124], ["Mg", 0.4424, 0.1404, 0.7523], ["Mg", 0.3113, 0.5046, 0.901], ["Mg", 0.9604, 0.6665, 0.5386], ["O", 0.6752, 0.6269, 0.7146], ["O", 0.014, 0.1506, 0.6072], ["Mg", 0.0346, 0.5014, 0.8583], ["O", 0.0316, 0.234, 0.7098], ["O", 0.0948, 0.3339, 0.8714], ["O", 0.963, 0.7545, 0.9457], ["Mg", 0.7533, 0.4065, 0.9258], ["O", 0.987, 0.6512, 0.6024], ["O", 0.2266, 0.827, 0.8968], ["O", 0.0344, 0.9358, 0.4792], ["O", 0.1579, 0.6159, 0.447], ["Mg", 0.9501, 0.725, 0.7988], ["O", 0.7071, 0.8811, 0.7892], ["Mg", 0.6758, 0.8357, 0.8441], ["Mg", 0.6358, 0.5621, 0.77], ["O", 0.5104, 0.8505, 0.8647], ["O", 0.064, 0.2562, 0.9595], ["O", 0.3091, 0.767, 0.4799], ["Mg", 0.3235, 0.8899, 0.7349], ["Mg", 0.7934, 0.1947, 0.5419], ["O", 0.4013, 0.3838, 0.6258], ["Mg", 0.9976, 0.9398, 0.7442], ["O", 0.9926, 0.9122, 0.8066], ["O", 0.1523, 0.2076, 0.7979], ["O", 0.8077, 0.5758, 0.5419], ["Mg", 0.6543, 0.7371, 0.6645], ["O", 0.2446, 0.076, 0.9501], ["Mg", 0.2098, 0.0008, 0.8969], ["Mg", 0.7136, 0.7189, 0.5492], ["Mg", 0.2397, 0.2591, 0.95], ["Mg", 0.4839, 0.7821, 0.4933], ["O", 0.4325, 0.2138, 0.5428], ["O", 0.2661, 0.4583, 0.7862], ["O", 0.1326, 0.1318, 0.4536], ["O", 0.3281, 0.2348, 0.7197], ["O", 0.3802, 0.8813, 0.9748], ["Mg", 0.0078, 0.2609, 0.8237], ["O", 0.8442, 0.0422, 0.7447], ["O", 0.5837, 0.4371, 0.5699], ["O", 0.7922, 0.614, 0.7966], ["Mg", 0.6345, 0.2113, 0.6778], ["O", 0.1157, 0.6591, 0.7828], ["Mg", 0.4495, 0.7522, 0.5951], ["O", 0.5454, 0.5841, 0.8192], ["Mg", 0.63, 0.981, 0.7464], ["O", 0.9924, 0.7122, 0.862], ["O", 0.6839, 0.8765, 0.7004], ["O", 0.5016, 0.6533, 0.649], ["O", 0.5191, 0.451, 0.4841], ["O", 0.377, 0.3572, 0.8707], ["Mg", 0.7909, 0.2944, 0.623], ["O", 0.7828, 0.3634, 0.7373], ["O", 0.9917, 0.4261, 0.8047], ["Mg", 0.1354, 0.7485, 0.5942], ["Mg", 0.5159, 0.4161, 0.8342], ["Mg", 0.9267, 0.0052, 0.5877], ["O", 0.728, 0.5594, 0.9593], ["O", 0.8611, 0.1647, 0.8268], ["Mg", 0.9906, 0.1303, 0.6644], ["Mg", 0.2321, 0.3373, 0.8321], ["O", 0.0314, 0.5267, 0.4989], ["O", 0.0539, 0.0333, 0.8758], ["O", 0.222, 0.0214, 0.5378], ["Mg", 0.0827, 0.1136, 0.5135], ["O", 0.3127, 0.892, 0.6744], ["Mg", 0.0291, 0.3792, 0.6796], ["Mg", 0.5449, 0.4858, 0.6264], ["O", 0.792, 0.9502, 0.6222], ["Mg", 0.8935, 0.0932, 0.8831], ["Mg", 0.8382, 0.4473, 0.7851], ["O", 0.1118, 0.2784, 0.5349], ["Mg", 0.0458, 0.3104, 0.5903], ["O", 0.1347, 0.6386, 0.9778]]}, "structure_after_r2scan_melt": {"lattice_angstrom": [[11.361, 0.0, 0.0], [0.0, 11.361, 0.0], [0.0, 0.0, 32.646]], "sites_fractional": [["Ge", 0.024, 0.0182, 0.4344], ["Ge", 0.2261, 0.2436, 0.4266], ["Ge", 0.0088, 0.5075, 0.4384], ["Ge", 0.215, 0.6929, 0.4364], ["Ge", 0.4807, 0.0172, 0.4506], ["Ge", 0.8005, 0.2856, 0.4373], ["Ge", 0.5429, 0.5204, 0.4342], ["Ge", 0.7331, 0.746, 0.4362], ["Ge", 0.119, 0.3883, 0.3877], ["Ge", 0.3767, 0.1272, 0.3935], ["Ge", 0.1393, 0.8678, 0.3966], ["Ge", 0.3825, 0.6265, 0.3958], ["Ge", 0.6489, 0.3787, 0.3924], ["Ge", 0.8823, 0.1302, 0.393], ["Ge", 0.6173, 0.8946, 0.3992], ["Ge", 0.8807, 0.6367, 0.3955], ["Ge", 0.9996, 0.2515, 0.3467], ["Ge", 0.253, 0.9971, 0.3501], ["Ge", 0.0041, 0.7566, 0.3496], ["Ge", 0.2576, 0.5055, 0.3477], ["Ge", 0.5049, 0.254, 0.35], ["Ge", 0.7475, 0.0056, 0.3502], ["Ge", 0.5018, 0.7593, 0.3512], ["Ge", 0.7642, 0.5103, 0.3489], ["Ge", 0.125, 0.125, 0.3045], ["Ge", 0.375, 0.375, 0.3045], ["Ge", 0.125, 0.625, 0.3045], ["Ge", 0.375, 0.875, 0.3045], ["Ge", 0.625, 0.125, 0.3045], ["Ge", 0.875, 0.375, 0.3045], ["Ge", 0.625, 0.625, 0.3045], ["Ge", 0.875, 0.875, 0.3045], ["Ge", 0.0, 0.0, 0.261], ["Ge", 0.25, 0.25, 0.261], ["Ge", 0.0, 0.5, 0.261], ["Ge", 0.25, 0.75, 0.261], ["Ge", 0.5, 0.0, 0.261], ["Ge", 0.75, 0.25, 0.261], ["Ge", 0.5, 0.5, 0.261], ["Ge", 0.75, 0.75, 0.261], ["Ge", 0.125, 0.375, 0.2175], ["Ge", 0.375, 0.125, 0.2175], ["Ge", 0.125, 0.875, 0.2175], ["Ge", 0.375, 0.625, 0.2175], ["Ge", 0.625, 0.375, 0.2175], ["Ge", 0.875, 0.125, 0.2175], ["Ge", 0.625, 0.875, 0.2175], ["Ge", 0.875, 0.625, 0.2175], ["Ge", 0.0, 0.25, 0.174], ["Ge", 0.25, 0.0, 0.174], ["Ge", 0.0, 0.75, 0.174], ["Ge", 0.25, 0.5, 0.174], ["Ge", 0.5, 0.25, 0.174], ["Ge", 0.75, 0.0, 0.174], ["Ge", 0.5, 0.75, 0.174], ["Ge", 0.75, 0.5, 0.174], ["Ge", 0.125, 0.125, 0.1305], ["Ge", 0.375, 0.375, 0.1305], ["Ge", 0.125, 0.625, 0.1305], ["Ge", 0.375, 0.875, 0.1305], ["Ge", 0.625, 0.125, 0.1305], ["Ge", 0.875, 0.375, 0.1305], ["Ge", 0.625, 0.625, 0.1305], ["Ge", 0.875, 0.875, 0.1305], ["Ge", 0.0007, 0.9985, 0.0853], ["Ge", 0.2548, 0.2409, 0.0845], ["Ge", 0.0044, 0.4927, 0.0866], ["Ge", 0.2464, 0.7547, 0.085], ["Ge", 0.4972, 0.0005, 0.0864], ["Ge", 0.7376, 0.2607, 0.0877], ["Ge", 0.4913, 0.505, 0.0835], ["Ge", 0.7531, 0.7506, 0.0859], ["Ge", 0.1308, 0.3705, 0.0396], ["Ge", 0.4011, 0.1378, 0.0377], ["Ge", 0.1118, 0.8658, 0.0368], ["Ge", 0.3621, 0.6223, 0.0397], ["Ge", 0.6155, 0.3877, 0.0377], ["Ge", 0.8634, 0.1287, 0.0476], ["Ge", 0.6167, 0.8733, 0.0442], ["Ge", 0.8832, 0.6199, 0.044], ["Ge", 0.9692, 0.2602, 0.0023], ["Ge", 0.3266, 0.9954, 0.9843], ["Ge", 0.0108, 0.7173, 0.9945], ["Ge", 0.2347, 0.5063, 0.9905], ["Ge", 0.531, 0.2709, 0.9789], ["Ge", 0.7207, 0.0262, 0.0038], ["Ge", 0.4934, 0.7518, 0.9992], ["Ge", 0.7691, 0.4963, 0.9992], ["O", 0.2405, 0.0986, 0.5462], ["Mg", 0.1318, 0.5675, 0.9124], ["Mg", 0.5287, 0.5264, 0.9384], ["Mg", 0.6251, 0.8245, 0.6703], ["O", 0.6025, 0.8353, 0.8247], ["O", 0.8349, 0.6291, 0.724], ["O", 0.3517, 0.6834, 0.7346], ["Mg", 0.1387, 0.3485, 0.6783], ["O", 0.4561, 0.6073, 0.5448], ["O", 0.528, 0.0148, 0.8783], ["Mg", 0.2357, 0.3183, 0.8395], ["Mg", 0.7609, 0.4584, 0.7949], ["O", 0.1369, 0.737, 0.8912], ["Mg", 0.4176, 0.7669, 0.5226], ["O", 0.7848, 0.801, 0.4833], ["O", 0.2429, 0.4861, 0.6569], ["O", 0.9281, 0.7613, 0.9498], ["O", 0.4014, 0.8572, 0.9746], ["Mg", 0.0934, 0.5221, 0.8297], ["O", 0.325, 0.3479, 0.5525], ["Mg", 0.0535, 0.0629, 0.6385], ["Mg", 0.1248, 0.6693, 0.522], ["Mg", 0.5518, 0.0342, 0.7292], ["O", 0.1677, 0.1025, 0.8041], ["O", 0.3115, 0.9125, 0.8393], ["O", 0.0771, 0.338, 0.6213], ["Mg", 0.3975, 0.3914, 0.6548], ["O", 0.8333, 0.2881, 0.577], ["Mg", 0.1735, 0.9547, 0.5705], ["O", 0.071, 0.2815, 0.532], ["Mg", 0.8102, 0.637, 0.6025], ["O", 0.4858, 0.055, 0.5873], ["Mg", 0.8556, 0.922, 0.5182], ["Mg", 0.054, 0.3148, 0.9132], ["O", 0.4527, 0.7909, 0.65], ["Mg", 0.2886, 0.113, 0.6672], ["Mg", 0.8196, 0.1127, 0.8518], ["Mg", 0.8405, 0.5418, 0.8918], ["Mg", 0.7114, 0.72, 0.5318], ["Mg", 0.3565, 0.6375, 0.665], ["O", 0.2148, 0.9833, 0.6333], ["Mg", 0.6433, 0.3076, 0.6835], ["Mg", 0.4928, 0.7457, 0.7802], ["O", 0.773, 0.5534, 0.9485], ["Mg", 0.3868, 0.1261, 0.8968], ["Mg", 0.6081, 0.643, 0.8465], ["Mg", 0.9549, 0.6783, 0.7691], ["O", 0.639, 0.6314, 0.4594], ["O", 0.5516, 0.8466, 0.7332], ["Mg", 0.7668, 0.2642, 0.9461], ["O", 0.1763, 0.9367, 0.9913], ["Mg", 0.1057, 0.5041, 0.6126], ["O", 0.6824, 0.6817, 0.6429], ["O", 0.0962, 0.3549, 0.8064], ["O", 0.9357, 0.5282, 0.7989], ["O", 0.1331, 0.1293, 0.4489], ["Mg", 0.1396, 0.8609, 0.6739], ["O", 0.7168, 0.1964, 0.8918], ["Mg", 0.3969, 0.522, 0.8456], ["Mg", 0.8621, 0.1193, 0.5823], ["Mg", 0.9288, 0.3667, 0.8381], ["O", 0.0091, 0.0259, 0.5797], ["Mg", 0.9072, 0.3162, 0.633], ["O", 0.625, 0.3431, 0.7798], ["O", 0.4182, 0.2407, 0.9428], ["O", 0.704, 0.5586, 0.5624], ["O", 0.4186, 0.6953, 0.8396], ["Mg", 0.2475, 0.7484, 0.843], ["O", 0.4804, 0.0955, 0.7799], ["O", 0.7625, 0.6966, 0.8786], ["O", 0.6408, 0.1431, 0.9735], ["Mg", 0.655, 0.1706, 0.5211], ["Mg", 0.392, 0.0129, 0.5363], ["Mg", 0.3879, 0.9286, 0.6187], ["Mg", 0.6577, 0.0471, 0.9145], ["O", 0.6185, 0.3668, 0.9444], ["O", 0.0589, 0.9694, 0.9048], ["O", 0.4226, 0.9134, 0.485], ["O", 0.7423, 0.0639, 0.8002], ["Mg", 0.2667, 0.5367, 0.7613], ["Mg", 0.3957, 0.8619, 0.7043], ["Mg", 0.4262, 0.301, 0.501], ["O", 0.5703, 0.313, 0.5471], ["O", 0.9759, 0.8967, 0.6551], ["Mg", 0.9664, 0.8537, 0.5952], ["O", 0.1981, 0.2345, 0.8922], ["O", 0.9694, 0.1954, 0.8571], ["O", 0.2091, 0.721, 0.6505], ["O", 0.9506, 0.2027, 0.9491], ["Mg", 0.2, 0.7648, 0.7512], ["Mg", 0.5327, 0.4765, 0.7573], ["O", 0.387, 0.4382, 0.79], ["O", 0.9071, 0.3914, 0.4576], ["O", 0.7746, 0.2412, 0.4883], ["O", 0.5757, 0.8077, 0.5547], ["Mg", 0.6128, 0.5328, 0.6577], ["Mg", 0.7309, 0.2093, 0.7671], ["O", 0.0554, 0.7388, 0.7206], ["Mg", 0.0013, 0.4158, 0.7565], ["Mg", 0.9165, 0.0332, 0.928], ["Mg", 0.4746, 0.2686, 0.7967], ["Mg", 0.7471, 0.7273, 0.9398], ["Mg", 0.1797, 0.3966, 0.5117], ["O", 0.1336, 0.1629, 0.694], ["O", 0.6746, 0.9663, 0.6373], ["Mg", 0.9774, 0.8187, 0.8954], ["O", 0.1375, 0.4816, 0.7279], ["O", 0.3823, 0.2157, 0.8436], ["O", 0.1557, 0.421, 0.9483], ["Mg", 0.299, 0.3562, 0.923], ["O", 0.1939, 0.5725, 0.5675], ["O", 0.3666, 0.4919, 0.9586], ["O", 0.5034, 0.1328, 0.4897], ["O", 0.2562, 0.7198, 0.488], ["Mg", 0.1897, 0.8833, 0.9266], ["O", 0.8517, 0.8066, 0.7899], ["Mg", 0.4585, 0.8603, 0.8624], ["Mg", 0.119, 0.6055, 0.6854], ["O", 0.5668, 0.2712, 0.632], ["O", 0.3046, 0.0136, 0.9308], ["O", 0.2771, 0.3147, 0.4712], ["Mg", 0.9071, 0.7637, 0.6888], ["Mg", 0.5759, 0.4937, 0.5274], ["O", 0.2351, 0.9161, 0.7235], ["Mg", 0.8679, 0.5108, 0.6841], ["O", 0.7689, 0.4306, 0.8542], ["O", 0.8959, 0.1417, 0.6496], ["O", 0.071, 0.5267, 0.4891], ["Mg", 0.6833, 0.3618, 0.5928], ["O", 0.5397, 0.5039, 0.8776], ["Mg", 0.6358, 0.3555, 0.8811], ["Mg", 0.1434, 0.0513, 0.7452], ["Mg", 0.588, 0.0141, 0.8201], ["Mg", 0.4471, 0.2382, 0.5871], ["O", 0.8316, 0.7887, 0.5687], ["O", 0.6234, 0.6106, 0.7838], ["O", 0.5075, 0.4362, 0.4775], ["O", 0.3306, 0.859, 0.5673], ["O", 0.8309, 0.9549, 0.878], ["Mg", 0.0197, 0.1932, 0.7976], ["O", 0.8547, 0.3656, 0.9865], ["O", 0.4587, 0.5414, 0.6249], ["O", 0.577, 0.6892, 0.9583], ["Mg", 0.5623, 0.1005, 0.6433], ["O", 0.9692, 0.0744, 0.7507], ["Mg", 0.3531, 0.5057, 0.5736], ["O", 0.1684, 0.6561, 0.798], ["Mg", 0.3316, 0.0634, 0.8124], ["O", 0.2434, 0.4808, 0.8673], ["O", 0.749, 0.421, 0.6513], ["O", 0.9663, 0.5942, 0.6411], ["O", 0.3194, 0.246, 0.6322], ["O", 0.7704, 0.9666, 0.957], ["Mg", 0.6431, 0.9433, 0.5785], ["O", 0.9561, 0.3596, 0.6969], ["O", 0.6791, 0.1555, 0.7119], ["Mg", 0.2282, 0.7332, 0.5919], ["Mg", 0.8404, 0.9614, 0.7629], ["Mg", 0.1041, 0.1233, 0.5102], ["O", 0.8735, 0.3002, 0.7797], ["O", 0.4399, 0.031, 0.6805], ["Mg", 0.5376, 0.682, 0.5957], ["Mg", 0.7693, 0.8331, 0.8415], ["O", 0.7492, 0.0385, 0.5461], ["O", 0.7819, 0.8755, 0.7114], ["O", 0.9862, 0.0008, 0.487], ["Mg", 0.1947, 0.2519, 0.5819], ["O", 0.5235, 0.434, 0.6991], ["Mg", 0.9055, 0.323, 0.5214], ["Mg", 0.9561, 0.1898, 0.7061], ["O", 0.9988, 0.4746, 0.8845], ["Mg", 0.1165, 0.0955, 0.8682], ["Mg", 0.8189, 0.9951, 0.6684], ["O", 0.0943, 0.7986, 0.5623], ["Mg", 0.7231, 0.7421, 0.7524], ["O", 0.131, 0.635, 0.9724]]}, "structure_after_r2scan": {"lattice_angstrom": [[11.361, 0.0, 0.0], [0.0, 11.361, 0.0], [0.0, 0.0, 32.646]], "sites_fractional": [["Ge", 0.0188, 0.0167, 0.4309], ["Ge", 0.2248, 0.2472, 0.4274], ["Ge", 0.9876, 0.4935, 0.4367], ["Ge", 0.2036, 0.6859, 0.4371], ["Ge", 0.4691, 0.0127, 0.4518], ["Ge", 0.7794, 0.2746, 0.4363], ["Ge", 0.5256, 0.5229, 0.4374], ["Ge", 0.7248, 0.741, 0.4379], ["Ge", 0.116, 0.3873, 0.3879], ["Ge", 0.3715, 0.1243, 0.394], ["Ge", 0.1378, 0.8652, 0.3965], ["Ge", 0.3772, 0.632, 0.3959], ["Ge", 0.632, 0.3812, 0.394], ["Ge", 0.8755, 0.1291, 0.391], ["Ge", 0.612, 0.8921, 0.4001], ["Ge", 0.871, 0.6323, 0.3946], ["Ge", 0.9991, 0.2516, 0.3464], ["Ge", 0.248, 0.9972, 0.3491], ["Ge", 0.0023, 0.7547, 0.35], ["Ge", 0.2575, 0.5054, 0.3484], ["Ge", 0.5029, 0.2504, 0.3506], ["Ge", 0.7458, 0.9994, 0.3503], ["Ge", 0.5008, 0.7557, 0.3508], ["Ge", 0.7539, 0.5031, 0.3485], ["Ge", 0.125, 0.125, 0.3045], ["Ge", 0.375, 0.375, 0.3045], ["Ge", 0.125, 0.625, 0.3045], ["Ge", 0.375, 0.875, 0.3045], ["Ge", 0.625, 0.125, 0.3045], ["Ge", 0.875, 0.375, 0.3045], ["Ge", 0.625, 0.625, 0.3045], ["Ge", 0.875, 0.875, 0.3045], ["Ge", 0.0, 0.0, 0.261], ["Ge", 0.25, 0.25, 0.261], ["Ge", 0.0, 0.5, 0.261], ["Ge", 0.25, 0.75, 0.261], ["Ge", 0.5, 0.0, 0.261], ["Ge", 0.75, 0.25, 0.261], ["Ge", 0.5, 0.5, 0.261], ["Ge", 0.75, 0.75, 0.261], ["Ge", 0.125, 0.375, 0.2175], ["Ge", 0.375, 0.125, 0.2175], ["Ge", 0.125, 0.875, 0.2175], ["Ge", 0.375, 0.625, 0.2175], ["Ge", 0.625, 0.375, 0.2175], ["Ge", 0.875, 0.125, 0.2175], ["Ge", 0.625, 0.875, 0.2175], ["Ge", 0.875, 0.625, 0.2175], ["Ge", 0.0, 0.25, 0.174], ["Ge", 0.25, 0.0, 0.174], ["Ge", 0.0, 0.75, 0.174], ["Ge", 0.25, 0.5, 0.174], ["Ge", 0.5, 0.25, 0.174], ["Ge", 0.75, 0.0, 0.174], ["Ge", 0.5, 0.75, 0.174], ["Ge", 0.75, 0.5, 0.174], ["Ge", 0.125, 0.125, 0.1305], ["Ge", 0.375, 0.375, 0.1305], ["Ge", 0.125, 0.625, 0.1305], ["Ge", 0.375, 0.875, 0.1305], ["Ge", 0.625, 0.125, 0.1305], ["Ge", 0.875, 0.375, 0.1305], ["Ge", 0.625, 0.625, 0.1305], ["Ge", 0.875, 0.875, 0.1305], ["Ge", 0.9997, 0.9958, 0.0863], ["Ge", 0.2573, 0.2387, 0.0828], ["Ge", 0.0082, 0.4898, 0.087], ["Ge", 0.255, 0.7495, 0.0854], ["Ge", 0.4967, 0.002, 0.0866], ["Ge", 0.7427, 0.2554, 0.0855], ["Ge", 0.4963, 0.5015, 0.085], ["Ge", 0.7551, 0.7475, 0.0855], ["Ge", 0.1289, 0.3641, 0.0392], ["Ge", 0.4041, 0.1333, 0.0349], ["Ge", 0.1207, 0.8668, 0.0412], ["Ge", 0.3656, 0.6151, 0.0398], ["Ge", 0.6204, 0.3837, 0.0375], ["Ge", 0.8646, 0.1179, 0.0454], ["Ge", 0.6147, 0.8688, 0.0448], ["Ge", 0.8874, 0.6163, 0.0442], ["Ge", 0.9694, 0.249, 0.9997], ["Ge", 0.3195, 0.9859, 0.9844], ["Ge", 0.0257, 0.7172, 0.9983], ["Ge", 0.2332, 0.4962, 0.989], ["Ge", 0.5363, 0.2647, 0.9772], ["Ge", 0.7178, 0.0149, 0.003], ["Ge", 0.4927, 0.7479, 0.9987], ["Ge", 0.778, 0.4904, 0.9978], ["O", 0.2139, 0.0848, 0.543], ["Mg", 0.1484, 0.5492, 0.9107], ["Mg", 0.529, 0.5273, 0.9371], ["Mg", 0.6137, 0.8171, 0.6707], ["O", 0.6184, 0.8145, 0.834], ["O", 0.8175, 0.6261, 0.7205], ["O", 0.3445, 0.6531, 0.7282], ["Mg", 0.171, 0.3372, 0.6672], ["O", 0.41, 0.6002, 0.5585], ["O", 0.5263, 0.0018, 0.8791], ["Mg", 0.2357, 0.2974, 0.8374], ["Mg", 0.7657, 0.4519, 0.793], ["O", 0.1541, 0.7138, 0.8872], ["Mg", 0.3976, 0.7574, 0.5234], ["O", 0.7818, 0.7916, 0.4853], ["O", 0.218, 0.4931, 0.6397], ["O", 0.9482, 0.7826, 0.9569], ["O", 0.3877, 0.8434, 0.9749], ["Mg", 0.0981, 0.5126, 0.8278], ["O", 0.3082, 0.329, 0.5577], ["Mg", 0.0357, 0.047, 0.6373], ["Mg", 0.1004, 0.661, 0.5183], ["Mg", 0.5498, 0.0207, 0.7304], ["O", 0.164, 0.0895, 0.8035], ["O", 0.3052, 0.8957, 0.8497], ["O", 0.0656, 0.3102, 0.6175], ["Mg", 0.4443, 0.3607, 0.6614], ["O", 0.8201, 0.2787, 0.5752], ["Mg", 0.1512, 0.9411, 0.5678], ["O", 0.0518, 0.2783, 0.5272], ["Mg", 0.7906, 0.6238, 0.6039], ["O", 0.4451, 0.0562, 0.5901], ["Mg", 0.8468, 0.9287, 0.5147], ["Mg", 0.0517, 0.3026, 0.9116], ["O", 0.445, 0.7811, 0.6488], ["Mg", 0.2805, 0.1001, 0.6674], ["Mg", 0.8169, 0.1218, 0.8513], ["Mg", 0.8526, 0.5451, 0.8932], ["Mg", 0.6949, 0.7005, 0.5289], ["Mg", 0.3467, 0.6271, 0.6638], ["O", 0.2003, 0.9773, 0.6328], ["Mg", 0.67, 0.2846, 0.6807], ["Mg", 0.4707, 0.7023, 0.7696], ["O", 0.7852, 0.5647, 0.95], ["Mg", 0.3976, 0.1159, 0.8975], ["Mg", 0.6029, 0.6357, 0.8397], ["Mg", 0.9412, 0.6661, 0.7649], ["O", 0.6259, 0.6316, 0.4624], ["O", 0.5412, 0.8275, 0.733], ["Mg", 0.769, 0.2563, 0.9429], ["O", 0.1701, 0.9544, 0.9985], ["Mg", 0.073, 0.4811, 0.6042], ["O", 0.6722, 0.675, 0.644], ["O", 0.1054, 0.35, 0.8013], ["O", 0.9393, 0.5198, 0.7941], ["O", 0.1251, 0.1321, 0.4458], ["Mg", 0.1301, 0.8508, 0.6723], ["O", 0.7119, 0.2032, 0.8891], ["Mg", 0.3956, 0.5089, 0.8418], ["Mg", 0.8445, 0.1092, 0.5844], ["Mg", 0.9276, 0.3664, 0.8371], ["O", 0.9847, 0.0104, 0.5791], ["Mg", 0.8973, 0.3075, 0.6318], ["O", 0.6264, 0.3241, 0.7884], ["O", 0.4274, 0.2387, 0.9392], ["O", 0.6783, 0.5441, 0.5639], ["O", 0.4198, 0.682, 0.8296], ["Mg", 0.2518, 0.7297, 0.8378], ["O", 0.4816, 0.0662, 0.7832], ["O", 0.837, 0.7161, 0.8859], ["O", 0.6501, 0.1377, 0.9706], ["Mg", 0.6358, 0.1632, 0.5233], ["Mg", 0.3719, 0.0091, 0.5359], ["Mg", 0.3664, 0.9114, 0.616], ["Mg", 0.6674, 0.0376, 0.9113], ["O", 0.6234, 0.3685, 0.9437], ["O", 0.0572, 0.9475, 0.8963], ["O", 0.4109, 0.9095, 0.486], ["O", 0.7447, 0.056, 0.8001], ["Mg", 0.2613, 0.5039, 0.7574], ["Mg", 0.3862, 0.854, 0.7022], ["Mg", 0.4117, 0.2957, 0.5039], ["O", 0.5497, 0.3074, 0.5495], ["O", 0.9654, 0.8855, 0.654], ["Mg", 0.9477, 0.8405, 0.5949], ["O", 0.1921, 0.2236, 0.8909], ["O", 0.969, 0.1984, 0.8548], ["O", 0.2058, 0.7189, 0.6477], ["O", 0.9501, 0.1834, 0.9477], ["Mg", 0.1929, 0.7352, 0.7453], ["Mg", 0.5391, 0.4478, 0.7598], ["O", 0.3885, 0.4169, 0.7878], ["O", 0.8858, 0.3802, 0.4569], ["O", 0.756, 0.2235, 0.4867], ["O", 0.5607, 0.7844, 0.5541], ["Mg", 0.6153, 0.5267, 0.6647], ["Mg", 0.7355, 0.2011, 0.7674], ["O", 0.0446, 0.7173, 0.7162], ["Mg", 0.0056, 0.4039, 0.7519], ["Mg", 0.9205, 0.9975, 0.9293], ["Mg", 0.4757, 0.2439, 0.7983], ["Mg", 0.7688, 0.7438, 0.9444], ["Mg", 0.1618, 0.4101, 0.5127], ["O", 0.1283, 0.1456, 0.6933], ["O", 0.6626, 0.9573, 0.6368], ["Mg", 0.9978, 0.7811, 0.8983], ["O", 0.1428, 0.4589, 0.7172], ["O", 0.379, 0.197, 0.8431], ["O", 0.154, 0.4059, 0.9484], ["Mg", 0.2972, 0.3462, 0.9204], ["O", 0.1615, 0.5436, 0.5587], ["O", 0.362, 0.4888, 0.9546], ["O", 0.4858, 0.1273, 0.4922], ["O", 0.2459, 0.7085, 0.4894], ["Mg", 0.2159, 0.8842, 0.9038], ["O", 0.8486, 0.7974, 0.7896], ["Mg", 0.4671, 0.8424, 0.8628], ["Mg", 0.1074, 0.5917, 0.6756], ["O", 0.5656, 0.2518, 0.6334], ["O", 0.3001, 0.0115, 0.9316], ["O", 0.2627, 0.3146, 0.4739], ["Mg", 0.8906, 0.764, 0.6889], ["Mg", 0.5325, 0.4889, 0.5361], ["O", 0.2245, 0.8955, 0.7249], ["Mg", 0.8596, 0.5013, 0.6819], ["O", 0.7726, 0.4454, 0.8534], ["O", 0.8833, 0.135, 0.6495], ["O", 0.044, 0.524, 0.4862], ["Mg", 0.6727, 0.3599, 0.5908], ["O", 0.5382, 0.5073, 0.8758], ["Mg", 0.6411, 0.3623, 0.8787], ["Mg", 0.1348, 0.0363, 0.7444], ["Mg", 0.5985, 0.9957, 0.8227], ["Mg", 0.4285, 0.2333, 0.5902], ["O", 0.8039, 0.779, 0.5721], ["O", 0.6178, 0.5954, 0.7796], ["O", 0.4838, 0.445, 0.4815], ["O", 0.3063, 0.8504, 0.5649], ["O", 0.8095, 0.9749, 0.8807], ["Mg", 0.017, 0.1899, 0.7952], ["O", 0.8596, 0.3582, 0.9824], ["O", 0.4624, 0.5187, 0.6359], ["O", 0.5797, 0.6918, 0.957], ["Mg", 0.5422, 0.0794, 0.6395], ["O", 0.9633, 0.0721, 0.7501], ["Mg", 0.3139, 0.4819, 0.5872], ["O", 0.179, 0.6353, 0.7942], ["Mg", 0.3286, 0.0435, 0.8153], ["O", 0.25, 0.4615, 0.8667], ["O", 0.7457, 0.4165, 0.6458], ["O", 0.9511, 0.5751, 0.6363], ["O", 0.3199, 0.2554, 0.6461], ["O", 0.7627, 0.9409, 0.9573], ["Mg", 0.6657, 0.8984, 0.5795], ["O", 0.9263, 0.3498, 0.6973], ["O", 0.6848, 0.1335, 0.712], ["Mg", 0.2138, 0.7097, 0.587], ["Mg", 0.8435, 0.9542, 0.7635], ["Mg", 0.09, 0.1235, 0.5047], ["O", 0.8734, 0.2969, 0.7818], ["O", 0.433, 0.019, 0.6834], ["Mg", 0.5228, 0.6695, 0.5999], ["Mg", 0.7886, 0.834, 0.8456], ["O", 0.7336, 0.0294, 0.5469], ["O", 0.771, 0.8759, 0.7128], ["O", 0.9756, 0.0002, 0.4835], ["Mg", 0.1641, 0.2356, 0.5729], ["O", 0.5597, 0.4052, 0.7039], ["Mg", 0.8853, 0.3099, 0.5182], ["Mg", 0.9603, 0.1843, 0.7037], ["O", 0.0068, 0.4651, 0.8819], ["Mg", 0.1047, 0.0906, 0.8664], ["Mg", 0.7832, 0.0111, 0.675], ["O", 0.0738, 0.7806, 0.5614], ["Mg", 0.7113, 0.7405, 0.7519], ["O", 0.1339, 0.6225, 0.9727]]}, "definitions": "The barrier for holes is the channel's valence edge less the insulator's, and that for electrons is the insulator's conduction edge less the channel's. By our own rule, the glass's valence edge passes over one filled level for every 20 anions, which in oxides usually puts it 0.2 to 0.7 eV under the highest, and with nitrogen can put it further. Its conduction edge passes over up to as many empty levels that are spread over fewer than ten atoms.", "run_times": ["r²SCAN and HSE06 on the channel's crystal in our DFT code (8 atoms): 44 s on 16 vCPUs (Intel Xeon).", "melt, quench and vibrations of the glass with PET-MAD, 6 runs (132 atoms): 2,167 to 2,276 s each on 4 vCPUs (AMD EPYC).", "r²SCAN relaxation of the glass in our DFT code, 6 runs (132 atoms): 111 to 925 s each on 16 vCPUs (AMD EPYC, Intel Xeon).", "levels of the glass in our DFT code, once with HSE06 and twice with dielectric-dependent PBE0, 6 runs (132 atoms): 323 to 548 s each on 16 vCPUs (AMD EPYC).", "melt and quench of the insulator on the channel with PET-MAD, 4 runs (264 atoms): 1,335 to 1,858 s each on 16 vCPUs (AMD EPYC).", "r²SCAN dynamics of the stack in our DFT code, 156 runs (264 atoms): 769 to 4,934 s each on 16 vCPUs (AMD EPYC, Intel Xeon).", "r²SCAN relaxation of the stack in our DFT code, 8 runs (264 atoms): 199 to 454 s each on 16 vCPUs (AMD EPYC)."]}